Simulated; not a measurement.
{"formula": "CaCrRhP2", "space_group": "I-4m2", "property": "relaxed structure and formation energy", "method": {"name": "r²SCAN", "program": "dft", "known_error": "On magnetic metals in our tests, it missed measured formation enthalpies by 0.08 eV per atom and volumes by 2% on average. Its competing phases and elements may have used any of our builds. Put on one zero, their energies agreed within 0.13 meV per atom in nine of ten, but about one magnetic run in fifty ended in another state."}, "notes": ["A learned potential took the relaxation's first steps, and DFT finished it. No distortion of lower symmetry was looked for, except any that an order of spins or orbitals brings, so the crystal may be unstable against one.", "The hull is built from a list of measured and predicted phases of these elements, in the same method. Most of those were relaxed by a learned potential and then loosely by DFT, which in a few left the potential's cell as it was.", "In our tests the cohesive energies of 22 transition metals missed by 0.4 eV per atom on average, and a compound carries its elements' errors in proportion.", "The states at the Fermi level are averaged over about 0.1 eV.", "Our list of phases has no other structure of this formula, so none was compared.", "r²SCAN puts the magnetic metals Cr, Fe and Co too low in energy beside many of their compounds, so one that has been made can seem unstable, most of all where that element is among its competing phases. In our tests, the formation energies of CoSb, Co₂P, Zr₂Co, HfCo₂, FeGe, FeSi and Cr₃Si lay about 0.1 to 0.2 eV per atom above measured ones, but those of Pt's alloys with Cr or Fe (CrPt₃, FePt, FePt₃ and Fe₃Pt) lay about as far below.", "r²SCAN can give a metal moments that are too large, or that the real one lacks, and can choose the wrong order."], "caution": "Some of these results are doubtful; see the notes after them.", "structure": {"cell": {"a": 4.008, "c": 9.901}, "sites": [["Ca", "2a", 0, 0, 0], ["Cr", "2c", 0, 0.5, 0.25], ["Rh", "2d", 0, 0.5, 0.75], ["P", "4e", 0, 0, 0.3795]], "relaxed_in": "r²SCAN", "before_relaxation": {"source": "a calculated one from the Alexandria database", "space_group": "I-4m2", "cell": {"a": 4.023, "c": 9.917}, "sites": [["Ca", "2a", 0, 0, 0], ["Cr", "2c", 0, 0.5, 0.25], ["Rh", "2d", 0, 0.5, 0.75], ["P", "4e", 0, 0, 0.3727]]}}, "values": {"formation_energy_eV_per_atom": -0.938, "energy_above_hull_meV_per_atom": 2, "cohesive_energy_eV_per_atom": 4.49, "band_gap_eV": 0.0, "states_at_fermi_level_per_eV_per_atom": 0.4, "unenhanced_sommerfeld_coefficient_mJ_per_K2_per_mol_of_atoms": 0.95, "density_g_per_cm3": 5.37, "volume_Å3_per_atom": 15.9, "magnetic_order": "antiferromagnetic", "kind_of_order_is_decided_in_this_method": true, "net_moment_μB_per_formula_unit": 0.0, "dimensions_of_bonding": 3, "is_polar": false, "nearest_neighbours_Å": {"Cr–P": 2.38, "Rh–P": 2.38, "Ca–P": 3.07}, "neighbours": {"Ca": "8 P at 3.07 Å", "Cr": "4 P at 2.38 Å and 4 Rh at 2.83 Å [CrP₄ tetrahedron, angles 107 to 115°]", "Rh": "4 P at 2.38 Å and 4 Cr at 2.83 Å [RhP₄ tetrahedron, angles 107 to 115°]", "P": "2 Cr at 2.38 Å, 2 Rh at 2.38 Å, 1 P at 2.39 Å and 4 Ca at 3.07 Å"}, "shortest_distances_of_other_pairs_Å": {"Ca–Cr": 3.18, "Ca–Rh": 3.18}, "lowest_mixture_of_other_formulas": [{"formula": "Ca4Rh8P7", "space_group": "P2_1/m", "share_of_atoms": 0.475, "formation_energy_eV_per_atom": -1.111, "structure_is_by_analogy": true}, {"formula": "CaCr2P2", "space_group": "I4/mmm", "share_of_atoms": 0.333, "formation_energy_eV_per_atom": -0.775, "structure_is_from": "our own calculations"}, {"formula": "CrP", "space_group": "Pnma", "share_of_atoms": 0.133, "formation_energy_eV_per_atom": -0.571, "structure_is_from": "the Materials Project"}, {"formula": "Ca4P3", "space_group": "Pbam", "share_of_atoms": 0.058, "formation_energy_eV_per_atom": -1.341, "structure_is_by_analogy": true}], "energy_above_that_mixture_meV_per_atom": 2}, "notes_on_the_results": {"notes": ["Through its 8 P, Ca shares faces with 4 Ca, edges with 4 Ca, 4 Cr and 4 Rh, and corners with 8 Cr and 8 Rh. Through its 4 P, Cr shares edges with 4 Ca and 4 Rh, and corners with 8 Ca and 4 Cr (Cr–P–Cr 115°). Through its 4 P, Rh shares edges with 4 Ca and 4 Cr, and corners with 8 Ca and 4 Rh (Rh–P–Rh 115°).", "The formation energy is relative to fcc Ca, antiferromagnetic bcc Cr, fcc Rh and black P (measured enthalpies usually start from red P or else from white P, which lies higher).", "A non-collinear magnetic order, of which none was calculated, is likely to be lower.", "In its magnetic order, a distortion strains the crystal by up to 0.3%, which is averaged out in the structure that is given."]}, "run_times": {"relaxation_and_ground_state": ["The learned potential PET-OMat, first guess at the structure, which DFT may not use (5 atoms): 10 s on 4 vCPUs (AMD EPYC).", "r²SCAN single point, 7 runs: from 8 s (5 atoms, 128 k-points, spin-polarised) to 30 s (5 atoms, 2,304 k-points, spin-polarised) on 4 vCPUs (AMD EPYC), summing to 2.0 min.", "r²SCAN single point, 5 runs (spin-polarised): from 10 s (10 atoms, 288 k-points, light settings) to 95 s (20 atoms, 576 k-points) on 16 vCPUs (AMD EPYC), summing to 3.0 min.", "r²SCAN relaxation, 2 runs (5 atoms, 512 k-points): 16 s (6 steps) and 30 s (spin-polarised, 8 steps) on 4 vCPUs (AMD EPYC).", "r²SCAN relaxation, 2 runs (spin-polarised): 15 s (10 atoms, 240 k-points, 5 steps) and 43 s (20 atoms, 120 k-points, 4 steps) on 16 vCPUs (AMD EPYC).", "r²SCAN single point with band energies (10 atoms, 1,152 k-points, bands at 424 k-points, spin-polarised): 48 s on 16 vCPUs (AMD EPYC).", "Together these used 88 vCPU-minutes."]}}